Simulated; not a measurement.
{"series": "Wet etching by H₂O₂, as an oxidant, with 3 further water molecules: Ge–H, with H or GeH₃ on the centre", "what_changes": "the number of GeH₃ groups on the centre", "about": "These values are gathered from the members' own records, and the series may have further members that aren't given here. A pair of members is compared in the methods that have both. The methods disagree on it if two put it in opposite orders, each by more than any stated margin, and it's otherwise too close to tell if one is within that margin. Signs are counted likewise. A percentage is null where the mean size is within the margin. Agreement between methods doesn't show that they're right.", "quantities": [{"quantity": "the free-energy barrier at 25 °C, in kJ/mol, as the largest rise from the separate reactants, their complex or an intermediate", "methods_and_checks": ["Each cluster is a free molecule, whose name gives the bond that breaks after a dash, or as atoms 1 and 2 of its SMILES, and one step's rate isn't a film's etch rate. The functionals' values are def2-TZVPD single points by PySCF 2.15.1, in SMD water unless another continuum is named, on B3LYP-D4's structures, which a learned potential proposed, and with B3LYP-D4's vibrations. Any CCSD(T) is Psi4 1.11's DLPNO, with MP2's correction to the basis limit and ωB97M-V's solvation. The separate reactants are the cluster alone, and the etchant with its waters, each at 1 mol/L but for water, which is pure. Every method's barrier is along the path whose top is the lowest found by ωB97M-V, though it may start from a minimum beside that path, and every method's highest free energy is on that same path, which needn't be the lowest by the other methods. These calculations missed their check against measurements. ωB97M-V's barriers are 13 kJ/mol (17%) off on average for molecules in water, and order 49 of 53 clearly different pairs rightly, but its differences are about as far off as the measured ones are large. Against films' etch rates it's 27 kJ/mol (30%) off for Si, Ge and their compounds, and 44 (54%) too low for metals' oxides. It orders only 24 of 35 clear pairs of films rightly, and wrongly makes nitride faster than silica in dilute HF, and Ge slower than Si in H₂O₂.", "In our oxidations by peroxides, ωB97M-V is on average 14 kJ/mol (about 12% of the barrier) above CCSD(T) at 100 highest saddles whose O–O is over 1.7 Å, by up to 49, but on average level with it at 292 shorter ones. So a barrier with a long O–O is probably too high, and its choice between two mechanisms with unlike O–O lengths is unreliable.", "The products' complex is the lowest oxidised form that was found, which may lie further steps beyond the last saddle."], "members": [{"member": "GeH₃–H", "note": "Oxidation in one step. Its record lists a doubt.", "ωB97M-V": 170.2, "PBE0-D3(BJ)": 132.0, "r²SCAN-D4": 92.2, "LC-ωPBE-D3(BJ)": 194.5, "CCSD(T)": 139.3, "ωB97M-V in C-PCM": 176.2}, {"member": "GeH₂(GeH₃)–H", "note": "Oxidation in one step. Its record lists a doubt.", "ωB97M-V": 168.2, "PBE0-D3(BJ)": 131.0, "r²SCAN-D4": 92.3, "LC-ωPBE-D3(BJ)": 191.4, "ωB97M-V in C-PCM": 180.4}, {"member": "GeH(GeH₃)₂–H", "note": "Oxidation in one step. Its record lists a doubt.", "ωB97M-V": 159.6, "PBE0-D3(BJ)": 123.5, "r²SCAN-D4": 85.6, "LC-ωPBE-D3(BJ)": 181.5, "CCSD(T)": 132.1, "ωB97M-V in C-PCM": 172.5}, {"member": "Ge(GeH₃)₃–H", "note": "Oxidation in one step. Its record lists a doubt.", "ωB97M-V": 152.2, "PBE0-D3(BJ)": 116.6, "r²SCAN-D4": 79.2, "LC-ωPBE-D3(BJ)": 173.3, "ωB97M-V in C-PCM": 164.3}], "agreement": {"margin": 4.0, "all methods": {"on_each_member's_sign": {"agree": 4, "disagree": 0}, "on_each_pair's_order": {"agree": 4, "disagree": 0, "too_close_to_tell": 2}}, "PBE0-D3(BJ) against ωB97M-V": {"on_each_member's_sign": {"agree": 4, "disagree": 0}, "on_each_pair's_order": {"agree": 5, "disagree": 0, "too_close_to_tell": 1}, "mean_difference": -36.8, "mean_absolute_difference_as_percent_of_the_mean_size": 22.6, "mean_absolute_difference_in_changes_between_members_as_percent_of_their_mean_size": 14.2}, "r²SCAN-D4 against ωB97M-V": {"on_each_member's_sign": {"agree": 4, "disagree": 0}, "on_each_pair's_order": {"agree": 5, "disagree": 0, "too_close_to_tell": 1}, "mean_difference": -75.2, "mean_absolute_difference_as_percent_of_the_mean_size": 46.3, "mean_absolute_difference_in_changes_between_members_as_percent_of_their_mean_size": 27.0}, "LC-ωPBE-D3(BJ) against ωB97M-V": {"on_each_member's_sign": {"agree": 4, "disagree": 0}, "on_each_pair's_order": {"agree": 5, "disagree": 0, "too_close_to_tell": 1}, "mean_difference": 22.6, "mean_absolute_difference_as_percent_of_the_mean_size": 13.9, "mean_absolute_difference_in_changes_between_members_as_percent_of_their_mean_size": 17.4}, "ωB97M-V in C-PCM against ωB97M-V": {"on_each_member's_sign": {"agree": 4, "disagree": 0}, "on_each_pair's_order": {"agree": 4, "disagree": 0, "too_close_to_tell": 2}, "mean_difference": 10.8, "mean_absolute_difference_as_percent_of_the_mean_size": 6.6, "mean_absolute_difference_in_changes_between_members_as_percent_of_their_mean_size": 33.2}, "CCSD(T) against ωB97M-V": {"on_each_member's_sign": {"agree": 2, "disagree": 0}, "on_each_pair's_order": {"agree": 1, "disagree": 0}, "mean_difference": -29.2, "mean_absolute_difference_as_percent_of_the_mean_size": 17.7, "mean_absolute_difference_in_changes_between_members_as_percent_of_their_mean_size": 32.1}}}, {"quantity": "the path's highest free energy above the separate reactants at 25 °C, in kJ/mol", "methods_and_checks": ["Each cluster is a free molecule, whose name gives the bond that breaks after a dash, or as atoms 1 and 2 of its SMILES, and one step's rate isn't a film's etch rate. The functionals' values are def2-TZVPD single points by PySCF 2.15.1, in SMD water unless another continuum is named, on B3LYP-D4's structures, which a learned potential proposed, and with B3LYP-D4's vibrations. Any CCSD(T) is Psi4 1.11's DLPNO, with MP2's correction to the basis limit and ωB97M-V's solvation. The separate reactants are the cluster alone, and the etchant with its waters, each at 1 mol/L but for water, which is pure. Every method's barrier is along the path whose top is the lowest found by ωB97M-V, though it may start from a minimum beside that path, and every method's highest free energy is on that same path, which needn't be the lowest by the other methods. These calculations missed their check against measurements. ωB97M-V's barriers are 13 kJ/mol (17%) off on average for molecules in water, and order 49 of 53 clearly different pairs rightly, but its differences are about as far off as the measured ones are large. Against films' etch rates it's 27 kJ/mol (30%) off for Si, Ge and their compounds, and 44 (54%) too low for metals' oxides. It orders only 24 of 35 clear pairs of films rightly, and wrongly makes nitride faster than silica in dilute HF, and Ge slower than Si in H₂O₂.", "In our oxidations by peroxides, ωB97M-V is on average 14 kJ/mol (about 12% of the barrier) above CCSD(T) at 100 highest saddles whose O–O is over 1.7 Å, by up to 49, but on average level with it at 292 shorter ones. So a barrier with a long O–O is probably too high, and its choice between two mechanisms with unlike O–O lengths is unreliable.", "The products' complex is the lowest oxidised form that was found, which may lie further steps beyond the last saddle."], "members": [{"member": "GeH₃–H", "ωB97M-V": 170.2, "PBE0-D3(BJ)": 132.0, "r²SCAN-D4": 92.2, "LC-ωPBE-D3(BJ)": 194.5, "CCSD(T)": 139.3, "ωB97M-V in C-PCM": 176.2}, {"member": "GeH₂(GeH₃)–H", "ωB97M-V": 168.2, "PBE0-D3(BJ)": 131.0, "r²SCAN-D4": 92.3, "LC-ωPBE-D3(BJ)": 191.4, "ωB97M-V in C-PCM": 180.4}, {"member": "GeH(GeH₃)₂–H", "ωB97M-V": 159.6, "PBE0-D3(BJ)": 123.5, "r²SCAN-D4": 85.6, "LC-ωPBE-D3(BJ)": 181.5, "CCSD(T)": 132.1, "ωB97M-V in C-PCM": 172.5}, {"member": "Ge(GeH₃)₃–H", "ωB97M-V": 152.2, "PBE0-D3(BJ)": 116.6, "r²SCAN-D4": 79.2, "LC-ωPBE-D3(BJ)": 173.3, "ωB97M-V in C-PCM": 164.3}], "agreement": {"margin": 4.0, "all methods": {"on_each_member's_sign": {"agree": 4, "disagree": 0}, "on_each_pair's_order": {"agree": 4, "disagree": 0, "too_close_to_tell": 2}}, "PBE0-D3(BJ) against ωB97M-V": {"on_each_member's_sign": {"agree": 4, "disagree": 0}, "on_each_pair's_order": {"agree": 5, "disagree": 0, "too_close_to_tell": 1}, "mean_difference": -36.8, "mean_absolute_difference_as_percent_of_the_mean_size": 22.6, "mean_absolute_difference_in_changes_between_members_as_percent_of_their_mean_size": 14.2}, "r²SCAN-D4 against ωB97M-V": {"on_each_member's_sign": {"agree": 4, "disagree": 0}, "on_each_pair's_order": {"agree": 5, "disagree": 0, "too_close_to_tell": 1}, "mean_difference": -75.2, "mean_absolute_difference_as_percent_of_the_mean_size": 46.3, "mean_absolute_difference_in_changes_between_members_as_percent_of_their_mean_size": 27.0}, "LC-ωPBE-D3(BJ) against ωB97M-V": {"on_each_member's_sign": {"agree": 4, "disagree": 0}, "on_each_pair's_order": {"agree": 5, "disagree": 0, "too_close_to_tell": 1}, "mean_difference": 22.6, "mean_absolute_difference_as_percent_of_the_mean_size": 13.9, "mean_absolute_difference_in_changes_between_members_as_percent_of_their_mean_size": 17.4}, "ωB97M-V in C-PCM against ωB97M-V": {"on_each_member's_sign": {"agree": 4, "disagree": 0}, "on_each_pair's_order": {"agree": 4, "disagree": 0, "too_close_to_tell": 2}, "mean_difference": 10.8, "mean_absolute_difference_as_percent_of_the_mean_size": 6.6, "mean_absolute_difference_in_changes_between_members_as_percent_of_their_mean_size": 33.2}, "CCSD(T) against ωB97M-V": {"on_each_member's_sign": {"agree": 2, "disagree": 0}, "on_each_pair's_order": {"agree": 1, "disagree": 0}, "mean_difference": -29.2, "mean_absolute_difference_as_percent_of_the_mean_size": 17.7, "mean_absolute_difference_in_changes_between_members_as_percent_of_their_mean_size": 32.1}}}, {"quantity": "the free energy of the whole reaction with the neutral reagent, between separate molecules with no explicit water at 25 °C, in kJ/mol", "methods_and_checks": ["Each cluster is a free molecule, whose name gives the bond that breaks after a dash, or as atoms 1 and 2 of its SMILES, and one step's rate isn't a film's etch rate. The functionals' values are def2-TZVPD single points by PySCF 2.15.1, in SMD water unless another continuum is named, on B3LYP-D4's structures, which a learned potential proposed, and with B3LYP-D4's vibrations. Any CCSD(T) is Psi4 1.11's DLPNO, with MP2's correction to the basis limit and ωB97M-V's solvation. The separate reactants are the cluster alone, and the etchant with its waters, each at 1 mol/L but for water, which is pure.", "Against eight measured equilibria, ωB97M-V's net reactions are 28 kJ/mol (109%) too favourable for the four in which HF replaces a borate's OH, and 6 (47%) off on average for the rest."], "members": [{"member": "GeH₃–H", "ωB97M-V": -356.0, "PBE0-D3(BJ)": -351.0, "r²SCAN-D4": -351.1, "LC-ωPBE-D3(BJ)": -356.7, "CCSD(T)": -365.7, "ωB97M-V in C-PCM": -348.2}, {"member": "GeH₂(GeH₃)–H", "ωB97M-V": -353.4, "PBE0-D3(BJ)": -348.7, "r²SCAN-D4": -349.3, "LC-ωPBE-D3(BJ)": -354.0, "CCSD(T)": -363.0, "ωB97M-V in C-PCM": -345.1}, {"member": "GeH(GeH₃)₂–H", "ωB97M-V": -351.1, "PBE0-D3(BJ)": -346.7, "r²SCAN-D4": -348.1, "LC-ωPBE-D3(BJ)": -351.4, "CCSD(T)": -360.8, "ωB97M-V in C-PCM": -342.4}, {"member": "Ge(GeH₃)₃–H", "ωB97M-V": -348.3, "PBE0-D3(BJ)": -343.7, "r²SCAN-D4": -345.5, "LC-ωPBE-D3(BJ)": -348.1, "CCSD(T)": -357.7, "ωB97M-V in C-PCM": -339.7}], "agreement": {"margin": 4.0, "all methods": {"on_each_member's_sign": {"agree": 4, "disagree": 0}, "on_each_pair's_order": {"agree": 1, "disagree": 0, "too_close_to_tell": 5}}, "PBE0-D3(BJ) against ωB97M-V": {"on_each_member's_sign": {"agree": 4, "disagree": 0}, "on_each_pair's_order": {"agree": 3, "disagree": 0, "too_close_to_tell": 3}, "mean_difference": 4.68, "mean_absolute_difference_as_percent_of_the_mean_size": 1.3, "mean_absolute_difference_in_changes_between_members_as_percent_of_their_mean_size": 7.5}, "r²SCAN-D4 against ωB97M-V": {"on_each_member's_sign": {"agree": 4, "disagree": 0}, "on_each_pair's_order": {"agree": 1, "disagree": 0, "too_close_to_tell": 5}, "mean_difference": 3.7, "mean_absolute_difference_as_percent_of_the_mean_size": 1.1, "mean_absolute_difference_in_changes_between_members_as_percent_of_their_mean_size": 29.1}, "LC-ωPBE-D3(BJ) against ωB97M-V": {"on_each_member's_sign": {"agree": 4, "disagree": 0}, "on_each_pair's_order": {"agree": 3, "disagree": 0, "too_close_to_tell": 3}, "mean_difference": -0.35, "mean_absolute_difference_as_percent_of_the_mean_size": 0.1, "mean_absolute_difference_in_changes_between_members_as_percent_of_their_mean_size": 11.8}, "CCSD(T) against ωB97M-V": {"on_each_member's_sign": {"agree": 4, "disagree": 0}, "on_each_pair's_order": {"agree": 3, "disagree": 0, "too_close_to_tell": 3}, "mean_difference": -9.6, "mean_absolute_difference_as_percent_of_the_mean_size": 2.7, "mean_absolute_difference_in_changes_between_members_as_percent_of_their_mean_size": 3.9}, "ωB97M-V in C-PCM against ωB97M-V": {"on_each_member's_sign": {"agree": 4, "disagree": 0}, "on_each_pair's_order": {"agree": 3, "disagree": 0, "too_close_to_tell": 3}, "mean_difference": 8.35, "mean_absolute_difference_as_percent_of_the_mean_size": 2.4, "mean_absolute_difference_in_changes_between_members_as_percent_of_their_mean_size": 11.8}}}]}